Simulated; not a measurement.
{"reaction": "[TiO(C₄H₆O₆)(H₂O)₄]²⁺ ⇌ [Ti(C₄H₅O₆)(OH)₂(H₂O)₂]⁺ + H₂O + H⁺", "what": "Loss of a proton from Ti(IV) with 1 × L-tartrate, at a net charge of +2", "ligand": {"name": "L-tartrate", "as_a_neutral_molecule": "C₄H₆O₆", "SMILES_without_its_movable_protons,_and_with_its_donors_numbered": "[O-:2]C(=[O:3])[C@H]([O-:1])[C@@H]([O-:6])C([O-:4])=[O:5]"}, "about": "An equilibrium in water at 25 °C and infinite dilution, of the sort that decides what wet etches, cleans and polishes dissolve and keep in solution. A complex here has one central atom, and is given in its lowest form found, with whatever number of bound waters that has. Ions and ligands are crossed to fill series, so many of these species would really precipitate, polymerise or react further, or form too slowly to be seen, and none of that is considered.", "series": ["Loss of a proton from M(IV) with 1 × L-tartrate, at a net charge of +2", "Loss of a proton from Ti(IV) with 1 × L, at a net charge of +2", "Loss of a proton from Ti(IV) with n × L-tartrate, at a net charge of +2", "Loss of a proton from Ti(IV) with 1 × L-tartrate, at a net charge of q"], "method": {"solvent": "There are two models of the water, both inside a continuum. The fuller one gives each solute 12 explicit outer waters, beyond any that are bound to its centre. The other has no outer waters. The continuum has no hydrogen bonds, and hydrates small or highly charged ions too weakly, so without outer waters a reaction that neutralises charge is often too favourable by many powers of ten.", "structures": "The learned potential OrbMol-v2, with a cheap continuum and corrections from DFT, searched the number of bound waters, the donors, the protons' places, the shape and the conformation. The lowest forms were then relaxed in B3LYP-D4 by PySCF, in C-PCM water with SMD's radii, with def2-SVP on H to F, def2-TZVP on heavier atoms (less the main groups' f functions), and diffuse functions on N, chalcogens and halogens. They were ranked by their free energy in ωB97M-V, the main method, less 8 kJ/mol for each bound water, which is our estimate of its gain from outer waters. The lowest was given outer waters, as were any close second and any likely form with one or two more bound waters, which may last only among outer ones. The lowest of those was then taken, by that method and the potential's vibrations, or by DFT's own where those were in doubt. It's used in every method. The model with no outer waters uses the form from which that cluster was begun, which needn't be its own lowest. Except under its clusters, a species is described below as it is with no outer waters.", "outer_waters": "The learned potential searched about 250 arrangements of the outer waters on that form, and B3LYP-D4 relaxed the whole of the likeliest cluster in which the solute keeps its protons and ligands. Its vibrations are from one-sided differences of DFT's forces, less the potential's estimate of their anharmonic error. A solute X has the chemical potential of X(H₂O)₁₂, less that of (H₂O)₁₂ at a twelfth of the liquid's concentration. One minimum so stands for the liquid's many arrangements. Bound waters may come off as it relaxes, which leaves more than 12 outer ones, and those further ones are subtracted at water's own chemical potential. The solute's conformation isn't searched again among the waters, so it may keep an inner hydrogen bond that they would really open. A free ligand, or an ion with only water's ligands, usually has the mean of two or three independent searches. Any CCSD(T) value with outer waters is ωB97M-V's, plus what CCSD(T) changes in the reaction without them, in which each proton is for this counted as H₃O⁺ less H₂O. There is none if a species has another form among the waters.", "free_energies": "All methods share the terms for nuclear motion: a rigid rotor with B3LYP-D4's unscaled harmonic vibrations, from differences of its forces, with Grimme's free-rotor entropy for modes under about 100 cm⁻¹. Small imaginary wavenumbers, which waters' nearly free turns often give, count as real. The terms include the spin's multiplicity and the symmetry number, which for a complex and its clusters is that of its donors on the nearest ideal polyhedron, halved if it's chiral and its ligand isn't. A linear complex has the whole molecule's, if that is larger. Other forms, conformers and orbital degeneracy aren't counted. Solutes are at 1 mol/L, and water is the pure liquid.", "stand_ins": "So it searched again, with a closed-shell element standing in for the centre, for the outer waters of [TiO(C₄H₆O₆)(H₂O)₄]²⁺, and for the outer waters of [Ti(C₄H₅O₆)(OH)₂(H₂O)₂]⁺. DFT relaxed both results with the real element, and the second was taken if it was clearly lower or a new form.", "energies": "Final energies are single points by PySCF, in the def2-TZVPD basis with density fitting, in SMD's continuum of water at 25 °C, with SMD18's radii for Br and I and at least 2 Å for each metal. Elements past Kr have def2's scalar-relativistic core potentials, and there is no other relativity, no spin–orbit coupling and no counterpoise correction. The second continuum is C-PCM, with 1.2 times the van der Waals radii (1.32 Å for H, and at least 2.4 Å for metals) and no surface tensions. The values in a vacuum are on the same structures. There most ions with two or more negative charges don't bind their last electrons, which only the basis holds in.", "water": "With outer waters, a water molecule's chemical potential is the step from (H₂O)₁₂ to (H₂O)₁₃, by the means of about 16 searches of each. Without them, it's that of one molecule in the continuum, at 55.34 mol/L.", "protons": "With outer waters, the proton's chemical potential is calculated, as the step from (H₂O)₁₂ to H⁺(H₂O)₁₂. Without them it isn't calculated: its hydration free energy is −1112.5 kJ/mol, which Tissandier and colleagues derived from measurements (as given by Kelly, Cramer and Truhlar, J. Phys. Chem. B 111, 408).", "properties": "Charges, spins and Wiberg's bond orders are of ωB97M-V's orbitals in SMD, in intrinsic atomic orbitals that are built on the free atoms' Hartree–Fock orbitals. The frontier levels are that calculation's too, where the lowest empty one is often a diffuse state, and the dipole is about the centre of mass.", "tests": "Of 464 species that were searched again with twice the starts, 13 came out over 14 kJ/mol lower with outer waters, which is 2.5 powers of ten in a constant, and 13 as much higher. The largest fall was 25 kJ/mol. Of 925 searches of outer waters on ions that had several, 1 ended over 25 kJ/mol above their middle one, or the lower of two. Such a stray is left out, but wouldn't be noticed in a complex with a ligand, which nearly always has only one. In 189 reactions with no outer waters, ωB97M-V/def2-QZVPPD was 2.9 kJ/mol from the main method on average (4.2% of their free energies' mean size). In 189 reactions with no outer waters, ωB97M-V by Psi4 was 0.9 kJ/mol from the main method on average (1.3% of their free energies' mean size).", "runs": "The runs below include those on rival forms, whose warnings needn't apply to the forms that are used."}, "free_energy's_parts_kJ_per_mol": {"ωB97M-V energy in a vacuum": 596.4, "ωB97M-V SMD solvation": 552.0, "the protons' cited hydration": -1112.5, "B3LYP-D4 nuclear motion, with spin and symmetry": -81.6, "total with no outer waters": -45.8, "ωB97M-V change to the model with outer waters": 37.4, "total with 12 outer waters": -8.4}, "species": [{"species": "[TiO(C₄H₆O₆)(H₂O)₄]²⁺", "spin": "singlet", "coordination_number": 6, "shape": "distorted octahedral", "opposite_each_other": ["H₂O and H₂O", "H₂O and H₂O", "O and carboxyl O of C₄H₆O₆"], "bonds_to_the_centre": [{"donor": "carboxyl O of C₄H₆O₆", "B3LYP-D4_lengths_Å": [2.424], "ωB97M-V_bond_orders": [0.14]}, {"donor": "O", "B3LYP-D4_lengths_Å": [1.611], "ωB97M-V_bond_orders": [2.12]}, {"donor": "H₂O", "B3LYP-D4_lengths_Å": [2.045, 2.055, 2.085, 2.09], "ωB97M-V_bond_orders": [0.43, 0.42, 0.38, 0.38]}], "ωB97M-V_charges_e": {"Ti": 1.45, "C₄H₆O₆": 0.29, "O": -0.54, "H₂O, on average": 0.2}, "the_ligands'_movable_protons_are_on": {"carboxyl O": 2, "alcohol O": 2}, "most_positive_proton": {"on": "O", "ωB97M-V_charge_e": 0.456, "B3LYP-D4_bond_length_Å": 0.973}, "ωB97M-V_levels_eV": {"highest filled": -10.805, "lowest empty": -0.037}, "ωB97M-V_dipole_D": 10.29, "ωB97M-V_SMD_solvation_energy_kJ_per_mol": -944.0, "B3LYP-D4_zero_point_energy_kJ_per_mol": 576.4, "symmetry_number": 4, "searched": {"relaxations by the learned potential": 264, "constitutions ranked by DFT": 32, "forms that DFT began to relax": 9}, "other_forms": [{"form": "[Ti(C₄H₅O₆)(OH)(H₂O)₃]²⁺", "spin": "singlet", "shape": "octahedral", "donors": {"carboxyl O of C₄H₅O₆": 1, "alcohol O of C₄H₅O₆": 1, "H₂O": 3, "OH": 1}, "the_ligands'_movable_protons_are_on": {"carboxyl O": 2, "alcohol O": 1}}, {"form": "[TiO(C₄H₆O₆)(H₂O)₃]²⁺", "spin": "singlet", "shape": "octahedral", "donors": {"carboxyl O of C₄H₆O₆": 1, "alcohol OH of C₄H₆O₆": 1, "H₂O": 3, "O": 1}, "the_ligands'_movable_protons_are_on": {"carboxyl O": 2, "alcohol O, bound to the centre": 1, "alcohol O": 1}}], "B3LYP-D4_harmonic_wavenumbers_cm⁻¹": "20i 27 51 62 73 90 106 116 124 128 144 146 158 165 180 192 213 215 240 248 254 279 295 300 308 321 337 346 378 392 416 447 460 470 530 545 586 613 637 644 654 673 679 688 753 816 880 892 894 959 1002 1038 1084 1139 1198 1202 1222 1260 1283 1302 1341 1368 1398 1431 1579 1580 1597 1636 1766 1791 3093 3104 3114 3250 3608 3706 3722 3726 3763 3764 3777 3781 3802 3805", "B3LYP-D4_atoms_Å": "Ti 0.000 0.000 0.000; O -0.190 2.191 -1.020; C -0.817 2.959 -1.727; O -0.173 3.693 -2.613; C -2.340 3.125 -1.646; O -2.855 2.593 -0.445; C -3.023 2.463 -2.854; O -2.652 1.099 -2.978; C -4.546 2.605 -2.694; O -5.093 3.686 -2.658; O -5.223 1.472 -2.598; H -2.562 4.202 -1.706; H -2.741 3.022 -3.759; O 0.217 -1.452 0.665; O 0.877 1.185 1.475; O 1.796 0.114 -1.063; O -1.832 0.497 0.761; O -0.943 -0.546 -1.743; H -0.742 4.325 -3.092; H -2.855 3.279 0.241; H -2.570 0.866 -3.917; H -4.602 0.714 -2.645; H 1.567 0.816 2.051; H 1.116 2.110 1.289; H 2.246 -0.697 -1.356; H 1.909 0.781 -1.762; H -2.296 1.251 0.290; H -2.483 -0.193 0.969; H -1.581 0.093 -2.163; H -1.329 -1.436 -1.803", "forms_compared_with_outer_waters": {"about": "Each is from its own search, and as DFT left it. Their free energies are by ωB97M-V and the learned potential's vibrations, and are unsure by about 10 kJ/mol. ", "forms": [{"form": "[TiO(C₄H₆O₆)(H₂O)₄]²⁺", "spin": "singlet", "shape": "octahedral", "donors": {"carboxyl O of C₄H₆O₆": 1, "O": 1, "H₂O": 4}, "the_ligands'_movable_protons_are_on": {"carboxyl O": 2, "alcohol O": 2}, "free_energy_kJ_per_mol": 0}, {"form": "[Ti(C₄H₅O₆)(OH)(H₂O)₃]²⁺", "spin": "singlet", "shape": "octahedral", "donors": {"carboxyl O of C₄H₅O₆": 1, "alcohol O of C₄H₅O₆": 1, "H₂O": 3, "OH": 1}, "the_ligands'_movable_protons_are_on": {"carboxyl O": 2, "alcohol O": 1}, "free_energy_kJ_per_mol": 1}]}, "its_clusters_with_outer_waters": [{"hydrogen_bonds_given_to_the_outer_waters": 8, "hydrogen_bonds_taken_from_them": 4, "ωB97M-V_charge_on_them_e": 0.67, "B3LYP-D4_bonds_to_the_centre_Å": {"carboxyl O of C₄H₆O₆": [2.323], "O": [1.634], "H₂O": [2.047, 2.05, 2.053, 2.076]}, "ωB97M-V_chemical_potential_less_that_with_no_outer_waters_kJ_per_mol": -69.5}], "the_first_cluster's_B3LYP-D4_atoms_Å": "Ti 0.000 0.000 0.000; O -0.335 2.021 -1.097; C -0.893 2.696 -1.954; O -0.195 3.336 -2.846; C -2.420 2.801 -2.022; O -3.014 2.284 -0.847; C -2.939 2.041 -3.258; O -2.560 0.684 -3.244; C -4.468 2.138 -3.320; O -5.071 3.197 -3.326; O -5.099 0.983 -3.380; H -2.677 3.863 -2.147; H -2.557 2.544 -4.160; O 0.219 -1.441 0.739; O 1.168 1.124 1.249; O 1.569 -0.051 -1.322; O -1.713 0.652 0.919; O -1.230 -0.767 -1.486; H -0.707 3.967 -3.521; H -3.351 3.018 -0.311; H -1.977 0.456 -4.034; H -4.419 0.269 -3.367; H 1.943 0.585 1.598; H 1.556 1.983 0.896; H 2.337 -0.640 -1.079; H 1.922 0.793 -1.717; H -2.220 1.256 0.318; H -2.337 -0.079 1.232; H -1.771 -0.151 -2.052; H -1.825 -1.530 -1.209; O 2.245 3.318 0.253; H 2.450 3.038 -0.669; H 3.101 3.524 0.658; O -0.955 -0.090 -5.164; H -0.337 0.599 -5.456; H -0.400 -0.742 -4.672; O 1.167 -3.485 -0.923; H 0.985 -3.141 -1.817; H 0.792 -2.800 -0.324; O 0.414 -1.872 -3.466; H 1.257 -1.413 -3.322; H -0.157 -1.515 -2.749; O -3.745 5.613 -3.784; H -4.240 6.097 -4.463; H -4.255 4.787 -3.627; O -1.262 4.893 -4.487; H -2.197 5.164 -4.262; H -1.314 4.474 -5.361; O 2.426 2.290 -2.319; H 1.660 2.728 -2.739; H 3.162 2.358 -2.947; O -3.196 -1.368 1.650; H -3.128 -1.946 0.852; H -4.141 -1.184 1.760; O 3.389 -1.796 -0.476; H 4.225 -1.960 -0.940; H 2.827 -2.589 -0.629; O -2.745 -2.758 -0.679; H -3.512 -2.947 -1.241; H -2.217 -3.604 -0.636; O 3.158 -0.457 1.979; H 3.995 -0.018 2.195; H 3.335 -0.968 1.157; O -1.175 -4.942 -0.506; H -1.320 -5.609 -1.194; H -0.287 -4.557 -0.699"}, {"species": "[Ti(C₄H₅O₆)(OH)₂(H₂O)₂]⁺", "spin": "singlet", "coordination_number": 6, "shape": "distorted octahedral", "opposite_each_other": ["H₂O and OH", "H₂O and alcohol O of C₄H₅O₆", "OH and alcohol OH of C₄H₅O₆"], "bonds_to_the_centre": [{"donor": "alcohol O of C₄H₅O₆", "B3LYP-D4_lengths_Å": [1.858], "ωB97M-V_bond_orders": [0.87]}, {"donor": "alcohol OH of C₄H₅O₆", "B3LYP-D4_lengths_Å": [2.281], "ωB97M-V_bond_orders": [0.21]}, {"donor": "OH", "B3LYP-D4_lengths_Å": [1.808, 1.809], "ωB97M-V_bond_orders": [1.07, 1.06]}, {"donor": "H₂O", "B3LYP-D4_lengths_Å": [2.122, 2.168], "ωB97M-V_bond_orders": [0.34, 0.3]}], "ωB97M-V_charges_e": {"Ti": 1.49, "C₄H₅O₆": -0.16, "OH, on average": -0.33, "H₂O, on average": 0.16}, "the_ligands'_movable_protons_are_on": {"carboxyl O": 2, "alcohol O, bound to the centre": 1}, "most_positive_proton": {"on": "O", "ωB97M-V_charge_e": 0.449, "B3LYP-D4_bond_length_Å": 0.972}, "ωB97M-V_levels_eV": {"highest filled": -10.646, "lowest empty": 0.179}, "ωB97M-V_dipole_D": 12.24, "ωB97M-V_SMD_solvation_energy_kJ_per_mol": -361.2, "B3LYP-D4_zero_point_energy_kJ_per_mol": 477.7, "symmetry_number": 1, "searched": {"relaxations by the learned potential": 264, "constitutions ranked by DFT": 32, "forms that DFT began to relax": 9}, "other_forms": [{"form": "[Ti(C₄H₄O₆)(OH)(H₂O)₃]⁺", "spin": "singlet", "shape": "octahedral", "donors": {"carboxyl O of C₄H₄O₆": 1, "alcohol O of C₄H₄O₆": 1, "H₂O": 3, "OH": 1}, "the_ligands'_movable_protons_are_on": {"alcohol O": 1, "carboxyl O": 1}}, {"form": "[Ti(C₄H₅O₆)(OH)₂(H₂O)₃]⁺", "spin": "singlet", "shape": "octahedral", "donors": {"carboxyl O of C₄H₅O₆": 1, "H₂O": 3, "OH": 2}, "the_ligands'_movable_protons_are_on": {"alcohol O": 2, "carboxyl O": 1}}], "B3LYP-D4_harmonic_wavenumbers_cm⁻¹": "50 54 68 84 112 118 146 153 162 177 192 198 214 230 247 254 261 284 291 317 319 331 349 367 419 438 476 491 528 537 553 587 616 641 651 676 702 722 734 767 817 851 889 905 943 992 1106 1127 1177 1188 1212 1267 1314 1325 1350 1409 1427 1587 1666 1746 1759 3080 3100 3342 3534 3678 3682 3737 3755 3775 3798 3812", "B3LYP-D4_atoms_Å": "Ti 0.000 0.000 0.000; O 3.635 -0.697 -0.843; C 3.751 -0.594 0.366; O 4.915 -0.563 0.990; C 2.577 -0.473 1.345; O 1.398 -0.944 0.780; C 2.383 1.020 1.746; O 1.513 1.532 0.754; C 1.787 1.149 3.148; O 2.683 0.868 4.079; O 0.639 1.477 3.379; H 2.845 -1.060 2.237; H 3.344 1.557 1.747; O -1.054 0.436 1.405; O 1.230 0.055 -1.785; O -0.793 1.712 -0.970; O -1.018 -1.307 -0.723; H -0.658 0.909 2.168; H -0.278 2.283 -1.564; H 2.156 -0.226 -1.574; H -1.328 2.301 -0.411; H -0.742 -1.882 -1.456; H 2.281 0.923 4.969; H 1.289 0.795 -2.408; H 5.652 -0.593 0.348; H 1.304 2.471 0.890", "forms_compared_with_outer_waters": {"about": "Each is from its own search, and as DFT left it. Their free energies are by ωB97M-V and B3LYP-D4's vibrations, since the learned potential's were in doubt here.", "forms": [{"form": "[Ti(C₄H₅O₆)(OH)₂(H₂O)₂]⁺", "spin": "singlet", "shape": "octahedral", "donors": {"alcohol O of C₄H₅O₆": 1, "alcohol OH of C₄H₅O₆": 1, "OH": 2, "H₂O": 2}, "the_ligands'_movable_protons_are_on": {"carboxyl O": 2, "alcohol O, bound to the centre": 1}, "free_energy_kJ_per_mol": 0}, {"form": "[Ti(C₄H₅O₆)(OH)₂(H₂O)₃]⁺", "spin": "singlet", "shape": "octahedral", "donors": {"carboxyl O of C₄H₅O₆": 1, "H₂O": 3, "OH": 2}, "the_ligands'_movable_protons_are_on": {"alcohol O": 2, "carboxyl O": 1}, "free_energy_kJ_per_mol": 6}, {"form": "[Ti(C₄H₄O₆)(OH)(H₂O)₃]⁺", "spin": "singlet", "shape": "octahedral", "donors": {"carboxyl O of C₄H₄O₆": 1, "alcohol O of C₄H₄O₆": 1, "H₂O": 3, "OH": 1}, "the_ligands'_movable_protons_are_on": {"alcohol O": 1, "carboxyl O": 1}, "free_energy_kJ_per_mol": 10}]}, "its_clusters_with_outer_waters": [{"hydrogen_bonds_given_to_the_outer_waters": 7, "hydrogen_bonds_taken_from_them": 4, "ωB97M-V_charge_on_them_e": 0.57, "B3LYP-D4_bonds_to_the_centre_Å": {"alcohol O of C₄H₅O₆": [1.878], "alcohol OH of C₄H₅O₆": [2.256], "OH": [1.787, 1.848], "H₂O": [2.071, 2.172]}, "ωB97M-V_chemical_potential_less_that_with_no_outer_waters_kJ_per_mol": -48.2}], "the_first_cluster's_B3LYP-D4_atoms_Å": "Ti 0.000 0.000 0.000; O 3.559 -0.901 -0.990; C 3.792 -0.432 0.127; O 4.971 -0.070 0.536; C 2.694 -0.204 1.172; O 1.496 -0.802 0.804; C 2.455 1.327 1.353; O 1.491 1.651 0.377; C 1.993 1.657 2.773; O 2.976 1.589 3.636; O 0.841 1.957 3.059; H 3.074 -0.628 2.116; H 3.389 1.886 1.189; O -0.948 0.598 1.469; O 1.073 -0.158 -1.882; O -0.952 1.444 -1.139; O -0.969 -1.444 -0.410; H -0.434 1.169 2.085; H -0.531 1.746 -1.995; H 2.006 -0.415 -1.720; H -1.347 2.248 -0.702; H -0.704 -2.218 -0.990; H 2.666 1.767 4.590; H 1.058 0.615 -2.496; H 5.700 -0.127 -0.195; H 1.217 2.637 0.372; O 0.428 2.053 -3.292; H 0.017 2.050 -4.190; H 0.823 2.942 -3.142; O -0.726 2.023 -5.775; H -1.666 1.783 -5.745; H -0.326 1.363 -6.363; O -3.316 1.911 1.705; H -2.513 1.332 1.665; H -3.421 2.135 2.642; O 1.648 4.347 -2.400; H 1.918 5.139 -2.889; H 2.474 3.824 -2.228; O 4.800 0.531 -3.049; H 4.301 -0.145 -2.545; H 4.689 0.307 -3.985; O 6.801 -0.022 -1.258; H 6.276 0.181 -2.068; H 7.226 -0.878 -1.431; O -0.192 -3.495 -1.904; H 0.785 -3.522 -1.738; H -0.284 -3.289 -2.847; O 2.312 2.046 6.110; H 1.397 2.364 6.191; H 2.336 1.230 6.637; O -1.989 3.599 0.072; H -2.580 4.141 -0.474; H -2.568 3.130 0.730; O 0.749 4.103 0.224; H -0.232 4.039 0.220; H 1.001 4.333 -0.699; O 2.449 -3.527 -1.247; H 2.790 -2.615 -1.152; H 3.047 -3.953 -1.879; O 3.524 2.592 -1.631; H 3.947 1.945 -2.236; H 2.836 2.087 -1.163"}], "run_times": ["a search by a learned potential (OrbMol-v2, with a cheap continuum), with single points and forces by B3LYP-D4 in C-PCM water in PySCF, 2 runs (32 to 33 atoms): 1,191 to 1,237 s each on 16 vCPUs (AMD EPYC).", "relaxation of the likeliest forms by B3LYP-D4 in C-PCM water, in PySCF, 2 runs (29 to 30 atoms): 1,302 to 1,439 s each on 16 vCPUs (AMD EPYC).", "a search by a learned potential (OrbMol-v2, with a cheap continuum), with single points by B3LYP-D4 in C-PCM water in PySCF (3 atoms): 18 s on 8 vCPUs (AMD EPYC).", "relaxation of the likeliest forms by B3LYP-D4 in C-PCM water, in PySCF (3 atoms): 17 s on 4 vCPUs (AMD EPYC).", "vibrations by B3LYP-D4 in C-PCM water, in PySCF (3 atoms): 5 s on 4 vCPUs (AMD EPYC).", "def2-TZVPD single points in PySCF, in four functionals in SMD water, and in ωB97M-V also in C-PCM and a vacuum (3 atoms): 11 s on 4 vCPUs (AMD EPYC).", "def2-TZVPD single points in PySCF, in four functionals in SMD water, and in ωB97M-V also in C-PCM and a vacuum, 8 runs (26 to 30 atoms): 765 to 1,286 s each on 8 vCPUs (AMD EPYC, Intel Xeon).", "vibrations by B3LYP-D4 in C-PCM water, in PySCF, 6 runs (26 to 30 atoms): 1,097 to 2,330 s each on 16 vCPUs (AMD EPYC, Intel Xeon).", "a search for forms with more bound waters by a learned potential (OrbMol-v2, with a cheap continuum), with single points by B3LYP-D4 in C-PCM water in PySCF, 2 runs (29 to 33 atoms): 125 to 140 s each on 8 vCPUs (AMD EPYC).", "a search of outer waters by a learned potential (OrbMol-v2, with a cheap continuum), 5 runs (62 to 66 atoms): 868 to 1,677 s each on 32 vCPUs (AMD EPYC, Intel Xeon).", "relaxation with outer waters by B3LYP-D4 in C-PCM water, in PySCF, 10 runs (62 to 66 atoms): 861 to 2,149 s each on 32 vCPUs (AMD EPYC, Intel Xeon).", "a search of outer waters by a learned potential (OrbMol-v2, with a cheap continuum), with a closed-shell stand-in for the centre, 5 runs (62 to 66 atoms): 1,644 to 2,798 s each on 32 vCPUs (AMD EPYC).", "def2-TZVPD single points in PySCF, in three functionals in SMD water, 5 runs (62 to 66 atoms): 1,182 to 1,865 s each on 32 vCPUs (AMD EPYC).", "vibrations with outer waters by B3LYP-D4 in C-PCM water, in PySCF, 16 runs (62 to 66 atoms): 2,724 to 4,912 s each on 32 vCPUs (AMD EPYC, Intel Xeon)."]}